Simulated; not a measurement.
{"formula": "CuHfZrS4", "space_group": "Imma", "property": "plasma frequency and Fermi velocity", "method": {"name": "r²SCAN", "program": "The DFT code and BoltzTraP2 26.3.1", "known_error": "In our tests on 28 metals, its plasma frequencies missed the measured ones by 13% in the median and were mostly too high, most of all in the magnets Fe and FeSn, at 1.7 and 2.6 times the measured."}, "notes": ["BoltzTraP2 interpolated the bands from 125 irreducible k-points. The sums over the Fermi surface are at 300 K, without spin–orbit coupling. The plasma frequency is Drude's, unscreened. All electrons are taken to have one mean free path λ, which isn't calculated. Correlations that make electrons heavier are left out."], "values": {"plasma_frequency_eV": 3.25, "rms_fermi_velocity_1e5_m_per_s": 4.61, "resistivity_times_mean_free_path_1e-16_ohm_m2": 22.2, "lowest_plasma_frequency_eV": 3.1, "highest_plasma_frequency_eV": 3.44, "resistivity_times_mean_free_path_along_best_axis_1e-16_ohm_m2": 20.6, "resistivity_times_mean_free_path_along_worst_axis_1e-16_ohm_m2": 23.3}, "structure": {"cell": {"a": 7.29, "b": 7.357, "c": 10.378}, "sites": [["Cu", "4e", 0, 0.25, 0.6276], ["Hf", "4a", 0, 0, 0], ["Zr", "4c", 0.25, 0.25, 0.25], ["S", "8h", 0, 0.0013, 0.2458], ["S", "8i", 0.2449, 0.25, 0.0003]], "relaxed_in": "r²SCAN", "starting_structure": "a calculated one from the Alexandria database"}, "ground_state": {"method": "r²SCAN", "program": "dft", "energy_above_hull_meV_per_atom": 15, "magnetic_order": "none"}, "notes_on_the_results": {"notes": ["The plasma frequency is 3.44 eV along a, 3.21 along c and 3.10 along b, with a root mean square of 3.25. On their own k-mesh, these sums have 0.38 states per eV and atom at the Fermi level.", "The resistivity times λ is 20.6 × 10⁻¹⁶ Ω m² along a, 23.0 along c and 23.3 along b, with a harmonic mean of 22.2."]}, "run_times": {"this_property": ["r²SCAN single point with band energies, 3 runs (14 atoms, 192 k-points): from 11 s (bands at 58 k-points) to 43 s (bands at 320 k-points) on 16 vCPUs (AMD EPYC), summing to 71 s.", "BoltzTraP2, band interpolation and Boltzmann transport, 2 runs (14 atoms, 4 bands): 3 s (58 irreducible k-points) and 3 s (125 irreducible k-points) on 4 vCPUs (AMD EPYC).", "Together these used 19 vCPU-minutes."]}}